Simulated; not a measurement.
{"formula": "LuYO3", "space_group": "C2", "property": "band gap under pressure", "method": {"name": "r²SCAN, from cells of slightly less and more volume with the shape and atoms relaxed, at 0 K", "program": "dft", "known_error": "In our tests of r²SCAN on nine mostly stiff crystals without moments, the gap's dE/d ln V was on average 1.0 eV from the measured one and its dE/dP 7 meV per GPa, though a soft crystal's error per GPa can be many times that."}, "notes": ["The remaining notes are on the crystal's structure and ground state.", "The gap in r²SCAN is typically 20 to 30% too narrow, by our tests."], "structure": {"cell": {"a": 14.822, "b": 10.485, "c": 10.481, "beta": 135}, "sites": [["Lu", "2a", 0, 0, 0], ["Lu", "2a", 0, 0.4987, 0], ["Lu", "4c", 0.2181, 0.4671, 0.9683], ["Lu", "4c", 0.249, 0.2171, 0.2156], ["Lu", "4c", 0.2491, 0.717, 0.2806], ["Y", "2b", 0, 0.4357, 0.5], ["Y", "2b", 0, 0.9343, 0.5], ["Y", "4c", 0.0009, 0.217, 0.7515], ["Y", "4c", 0.0024, 0.7175, 0.7549], ["Y", "4c", 0.2187, 0.9671, 0.4684], ["O", "4c", 0.0994, 0.3477, 0.9925], ["O", "4c", 0.0989, 0.8472, 0.2039], ["O", "4c", 0.101, 0.0886, 0.4936], ["O", "4c", 0.1016, 0.5882, 0.7109], ["O", "4c", 0.1278, 0.5756, 0.2768], ["O", "4c", 0.1299, 0.3566, 0.4793], ["O", "4c", 0.1302, 0.0733, 0.9791], ["O", "4c", 0.1323, 0.8589, 0.785], ["O", "4c", 0.1407, 0.1195, 0.2578], ["O", "4c", 0.1422, 0.8123, 0.5228], ["O", "4c", 0.1442, 0.616, 0.0255], ["O", "4c", 0.1454, 0.316, 0.7663]], "relaxed_in": "r²SCAN", "starting_structure": "a guess, made by putting other elements into another crystal's structure, and relaxing or resizing it with learned potentials"}, "values": {"gap_slope_with_pressure_meV_per_GPa": 19.4, "gap_slope_with_log_volume_eV": -3.04, "least_direct_gap_slope_with_log_volume_eV": -3.04, "hydrostatic_bulk_modulus_GPa": 157}, "ground_state": {"method": "r²SCAN", "program": "dft", "energy_above_hull_meV_per_atom": 3, "band_gap_eV": 4.41, "magnetic_order": "none"}, "notes_on_the_results": {"notes": ["With 2% less and more volume (steps of 0.02 in ln V), and the shape and atoms relaxed, the pressure changes by +3.26 and −3.00 GPa, which is a bulk modulus of 157 GPa. Each 1% of volume changes a by 0.34%, b by 0.32% and c by 0.34%, and the angles too.", "The r²SCAN gap changes by +60 meV when squeezed and by −62 meV when stretched, so dE/d ln V is −3.04 eV and dE/dP is 19.4 meV per GPa.", "The gap stays direct, so the least direct gap has nearly the same slope."]}, "run_times": {"this_property": ["r²SCAN relaxation in a fixed cell, 7 runs (40 atoms, 4×4×4 k-mesh): from 55 s (2 steps) to 1.8 min (5 steps) on 16 vCPUs (AMD EPYC), summing to 8.8 min.", "r²SCAN single point with band energies, 3 runs (40 atoms, 24 k-points, bands at 14 k-points): 18 to 24 s each on 16 vCPUs (AMD EPYC), summing to 61 s.", "Together these used 2.6 vCPU-hours."]}}